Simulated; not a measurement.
{"formula": "Ti2Pd2Zn", "space_group": "P4/mbm", "property": "Bader charges", "method": {"name": "r²SCAN, with Bader's analysis of the density", "program": "our DFT code", "known_error": "In our tests on over 100 crystals, our DFT code's and VASP's mean charges of an element differed by 0.01 e in the median, and by about 0.3 e at most, in perchlorates, where our DFT code's match a calculation with all the electrons."}, "notes": ["A Bader charge is not an oxidation state: in a salt it's usually smaller, and in an alloy it also counts how the atoms share the space.", "Our own script averages the atoms' charges, and gives any maximum of the density on a bond between two like atoms of a non-metal or metalloid to those atoms.", "Electrons between the atoms, as in an electride, count as an atom's unless the density has a maximum there."], "values": {"mean_charges_e": {"Ti": 1.45, "Pd": -1.38, "Zn": -0.13}, "mean_basin_volumes_Å3": {"Ti": 10.4, "Pd": 20.8, "Zn": 17.2}}, "structure": {"cell": {"a": 7.219, "c": 3.063}, "sites": [["Ti", "4g", 0.1701, 0.6701, 0], ["Pd", "4h", 0.3683, 0.8683, 0.5], ["Zn", "2b", 0, 0, 0.5]], "relaxed_in": "r²SCAN", "starting_structure": "a calculated one from the Alexandria database"}, "ground_state": {"method": "r²SCAN", "program": "our DFT code", "energy_above_hull_meV_per_atom": 112, "magnetic_order": "none"}, "run_times": {"this_property": ["Our DFT code, r²SCAN single point with Bader charges (10 atoms, 550 k-points): 53 s on 4 vCPUs (Intel Xeon)."]}}